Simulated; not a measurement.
{"formula": "Sr2Ag2IrO6", "space_group": "C2/m", "property": "phonon spectrum", "method": {"name": "harmonic phonons by finite displacements in r²SCAN", "program": "Our DFT code for the forces and phonopy 4.13 for the interpolation, with our own scripts for the force constants and sums", "known_error": "In our tests of r²SCAN, 11 of 136 crystals with a measured structure had an imaginary mode, and in 7 crystals whose lowest mode was at 20i to 73i cm⁻¹, VASP's lay within 9 cm⁻¹ of it."}, "notes": ["The force constants are from frozen waves at 6 distinct wavevectors, on a superlattice that is at least 12 Å across.", "The zone's boundary is listed only where a wave doubles the cell.", "The dispersion's lines are in the reciprocal axes of the conventional cell, and run from Γ up to the wave that doubles the primitive cell. A point with * is interpolated, which is least sure for the lowest branches, and can make a real mode imaginary. Without the LO–TO splitting, its longitudinal modes may be too low at ζ = 0, and any interpolated point is less sure.", "A negative frequency is an imaginary one.", "Wavevectors q are in the reciprocal axes of the conventional cell. After ≡ comes the shortest equivalent one.", "The values leave out spin–orbit coupling.", "The remaining notes are on the crystal's structure and ground state.", "The magnetic orders were compared without spin–orbit coupling, which is strong on Ir, and can change which is lowest.", "r²SCAN can choose the wrong magnetic order, or give one to a crystal that really has none."], "caution": "Some of these results are doubtful; see the notes after them.", "values": {"has_imaginary_modes": true, "most_imaginary_frequency_cm-1": -36, "most_imaginary_at": "Γ", "highest_frequency_cm-1": 688, "optical_frequencies_at_gamma_cm-1": [-36, 55, 66, 81, 97, 101, 126, 170, 178, 178, 182, 207, 231, 255, 304, 312, 334, 341, 348, 362, 425, 429, 454, 487, 549, 560, 565, 583, 617, 683], "frequencies_at_zone_boundary_cm-1": {"q = (0, 0, 1/2)": [-27, 17, 23, 44, 63, 73, 84, 94, 135, 139, 140, 171, 179, 183, 187, 227, 273, 290, 299, 330, 348, 350, 366, 418, 443, 448, 498, 527, 576, 584, 606, 637, 679], "q = (1, 0, 0) ≡ (0, 1, 0)": [20, 30, 50, 55, 58, 74, 95, 104, 118, 118, 142, 150, 168, 185, 215, 231, 265, 290, 306, 313, 346, 355, 394, 418, 461, 472, 497, 558, 564, 586, 588, 617, 681], "q = (1/2, 1/2, 1/2)": [28, 39, 63, 66, 80, 87, 97, 113, 115, 127, 135, 141, 150, 185, 209, 227, 266, 296, 298, 314, 342, 370, 377, 441, 447, 476, 480, 539, 562, 577, 596, 649, 677], "q = (1/2, 1/2, 0)": [30, 46, 50, 60, 63, 76, 101, 102, 114, 115, 136, 142, 184, 201, 206, 231, 250, 302, 317, 317, 341, 364, 367, 430, 456, 472, 478, 559, 564, 565, 579, 659, 681], "q = (1, 0, 1/2) ≡ (0, 1, 1/2)": [52, 55, 57, 61, 83, 87, 100, 108, 118, 122, 140, 142, 167, 170, 196, 226, 275, 284, 288, 313, 350, 363, 397, 414, 451, 480, 507, 541, 553, 578, 603, 625, 677]}, "dispersion_cm-1": {"(ζ, 0, 0)": {"ζ = 0": [-36, 0, 0, 0, 55, 66, 81, 97, 101, 126, 170, 178, 178, 182, 207, 231, 255, 304, 312, 334, 341, 348, 362, 425, 429, 454, 487, 549, 560, 565, 583, 617, 683], "ζ = 1/2*": [35, 44, 51, 56, 64, 80, 102, 105, 109, 116, 134, 150, 187, 192, 206, 231, 251, 305, 313, 316, 348, 350, 377, 420, 467, 469, 477, 563, 563, 565, 578, 657, 683], "ζ = 1": [20, 30, 50, 55, 58, 74, 95, 104, 118, 118, 142, 150, 168, 185, 215, 231, 265, 290, 306, 313, 346, 355, 394, 418, 461, 472, 497, 558, 564, 586, 588, 617, 681]}, "(0, ζ, 0)": {"ζ = 0": [-36, 0, 0, 0, 55, 66, 81, 97, 101, 126, 170, 178, 178, 182, 207, 231, 255, 304, 312, 334, 341, 348, 362, 425, 429, 454, 487, 549, 560, 565, 583, 617, 683], "ζ = 1/2*": [-19, 19, 40, 55, 60, 69, 84, 98, 106, 134, 139, 150, 186, 187, 211, 231, 260, 297, 309, 324, 343, 348, 383, 422, 449, 458, 496, 559, 562, 565, 587, 617, 683], "ζ = 1": [20, 30, 50, 55, 58, 74, 95, 104, 118, 118, 142, 150, 168, 185, 215, 231, 265, 290, 306, 313, 346, 355, 394, 418, 461, 472, 497, 558, 564, 586, 588, 617, 681]}, "(0, 0, ζ)": {"ζ = 0": [-36, 0, 0, 0, 55, 66, 81, 97, 101, 126, 170, 178, 178, 182, 207, 231, 255, 304, 312, 334, 341, 348, 362, 425, 429, 454, 487, 549, 560, 565, 583, 617, 683], "ζ = 1/4*": [-32, 11, 16, 50, 61, 68, 78, 90, 110, 131, 168, 177, 180, 182, 190, 229, 264, 302, 302, 333, 345, 348, 364, 420, 440, 450, 493, 536, 570, 576, 594, 625, 683], "ζ = 1/2": [-27, 17, 23, 44, 63, 73, 84, 94, 135, 139, 140, 171, 179, 183, 187, 227, 273, 290, 299, 330, 348, 350, 366, 418, 443, 448, 498, 527, 576, 584, 606, 637, 679]}}, "density_of_states": {"bin_width_cm-1": 40, "percent_of_modes": [4, 12, 11, 9, 7, 5, 3, 8, 6, 4, 3, 6, 3, 3, 8, 2, 2, 2], "percent_imaginary": 0.6}, "mean_frequency_cm-1": null, "zero_point_energy_meV_per_atom": null, "vibrational_entropy_J_per_K_mol_atoms": null, "isochoric_heat_capacity_J_per_K_mol_atoms": null}, "structure": {"cell": {"a": 6.068, "b": 10.602, "c": 6.169, "beta": 94.2}, "sites": [["Ag", "4g", 0, 0.1373, 0], ["Sr", "4h", 0, 0.335, 0.5], ["Ir", "2c", 0, 0, 0.5], ["O", "4i", 0.2745, 0, 0.6667], ["O", "8j", 0.1184, 0.1361, 0.3233]], "relaxed_in": "r²SCAN", "starting_structure": "a calculated one from the Alexandria database"}, "ground_state": {"method": "r²SCAN", "program": "our DFT code", "energy_above_hull_meV_per_atom": 102, "magnetic_order": "antiferromagnetic"}, "notes_on_the_results": {"notes": ["No Born charges could be had, so the LO–TO splitting is left out near Γ, and the top of each band of modes may be too low. So may the highest frequency, and any gap between the bands may be too wide or not be real.", "There are imaginary modes at 2 of the 6 wavevectors that were calculated. The lowest calculated mode is 36i cm⁻¹ at Γ. It has 65% of its kinetic energy on Sr and 26% on Ag. Sr moves furthest. So the crystal would distort at 0 K, unless zero-point motion prevents it. Heat can make such a structure stable, which harmonic phonons can't show.", "The sums over the modes don't count as values, since they need every mode to be real. With every imaginary mode, which is 0.6% of all, taken as a real one of the same size, the sums over the zone give a mean frequency of 289 cm⁻¹, a zero-point energy of 53.7 meV per atom, and at 298 K an entropy of 27.2 and a heat capacity of 20.5 J/(K·mol of atoms). The lowest gap in the spectrum runs from 215 to 226 cm⁻¹.", "The forces are those of its calculated antiferromagnetic order at 0 K.", "The remaining notes are on the crystal's structure and ground state.", "Without a U, the gap in r²SCAN of a compound with moments on an open d shell can be several times too narrow."]}, "run_times": {"this_property": ["Our DFT code, r²SCAN single point, 91 runs (spin-polarised): from 47 s (22 atoms, 144 k-points) to 5.8 min (44 atoms, 72 k-points) on 16 vCPUs, summing to 4.6 h.", "Our DFT code, PBEsol+U single point, 12 runs (22 atoms, spin-polarised): from 21 s (18 k-points, light settings) to 70 s (30 k-points) on 4 vCPUs (Intel Xeon), summing to 8.1 min.", "Our DFT code, PBEsol+U single point, 2 runs (22 atoms, spin-polarised): 26 s (144 k-points) and 28 s (108 k-points) on 16 vCPUs (Intel Xeon).", "Our DFT code, PBEsol+U search for the lowest filling of the orbitals, 2 runs (22 atoms, 9 k-points, spin-polarised, light settings): 18 to 21 s each on 4 vCPUs (Intel Xeon).", "Our DFT code, PBEsol+U relaxation (22 atoms, 45 k-points, spin-polarised, 6 steps): 27 s on 16 vCPUs (Intel Xeon).", "Our DFT code, PBEsol+U single point with band energies, 2 runs (22 atoms, 108 k-points, spin-polarised): 25 s (bands at 5 k-points) and 49 s (bands at 89 k-points) on 16 vCPUs (Intel Xeon).", "phonopy, phonon spectrum and thermal properties from given force constants (11 atoms): 3 s on 4 vCPUs (AMD EPYC).", "phonopy, phonon density of states from given force constants (11 atoms): 2 s on 4 vCPUs (AMD EPYC).", "phonopy, phonon dispersion from given force constants (11 atoms): 1 s on 4 vCPUs (AMD EPYC).", "Together these used 75 vCPU-hours."]}}